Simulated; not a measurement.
{"material": "amorphous SiO₂/largely crystalline HfO₂ with an oxide layer of Sc, at 3.6×10¹⁴ cations/cm²", "family": "thinner and thicker dipole layers between amorphous silica and largely crystalline hafnia", "design": {"dopant": "Sc", "codopant": null, "share": 50, "cations": 4}, "added_cations_1e14_per_cm2": {"Sc": 3.63}, "method": "Learned potentials made this structure. NEP89 quenched the two films, and PET-MAD relaxed them, and then, with every mass set to 25 u, melted the middle of the stack at 5000 K, held it at 3200 K for 4.5 ps, cooled it to 1400 K in 9 ps and then to 100 K, and relaxed it. r²SCAN at 500 eV (PAW, Γ point, dipole correction) then relaxed it for up to 12 steps, towards 0.12 eV/Å. Atoms tagged 0 stayed where the potentials put them, and those tagged 2 moved as one body. The undoped stacks' and crystalline oxides' values were calculated beforehand in the DFT code, with the same PAW files. A threshold shift is the vacuum step of a blank, which is the same stack with a layer of HfO₂, less this stack's. The blank's layer has as many cations as this one. What HSE06 adds to the blank is taken from a blank with eight. No cell was tested for whether bonds still join the silica to the hafnia.", "check_against_measurements": "At this dose the method failed its check. With La, Al and Y, mean shifts from the blank were 0.165 V off, where predicting no shift gives 0.166, though the three came out in the measured order. From the stack with no layer, which wasn't the check's zero, they were 0.05 V off. The measured values were interpolated or scaled from other doses, and the other elements and quantities are unchecked at this one. Measured with Sc alone, in other stacks: −0.05 V for a whole film of its oxide, with fixed charge taken out (Adachi et al., ECS Transactions 11(4), 157, 2007).", "limits": "There is no silicon channel, gate metal or fixed charge, and the layer was put at the interface by hand. The potentials have no explicit long-range electrostatics. PET-MAD's energies favour large dipoles more than r²SCAN's do, so it probably exaggerates differences between layers. The slab's free faces can set its gap. The melt's height is fixed by an assumed volume for each oxide, which the added thickness mostly repeats.", "note": "This is one small glass. Its step scatters from glass to glass by 0.6 to 1.2 V, depending on the layer, so only the mean of many is a prediction. A state's shares are as the DFT code divides it among the atoms, and another division would give other shares.", "zero_of_the_shifts": "The blank only adds HfO₂ to HfO₂, which should shift nothing, yet its vacuum step lies 0.21 ± 0.05 V from that of the stack with no layer, for an unknown cause. So the zero of these shifts is unsure by about that much, and those from the blank were mostly more negative than the measured ones. This layer's mean shift is negative from the blank and positive from the stack with no layer, so the calculation doesn't show which way it moves a threshold.", "threshold_shift_of_all_cells_V": {"mean": -0.007, "standard_error": 0.067, "cells": 128, "mean_from_the_stack_with_no_layer": 0.206}, "r2SCAN": {"vacuum_step_hafnia_less_silica_eV": -1.249, "slab_gap_eV": 4.104, "highest_filled_state_shares": {"O": 0.95, "Si": 0.02, "Hf": 0.02, "Sc": 0.02}, "lowest_empty_state_shares": {"O": 0.17, "Si": 0.01, "Hf": 0.02, "Sc": 0.79}, "threshold_shift_V": 0.02, "largest_force_left_eV_per_angstrom": 0.069, "dopants": {"Sc": {"effective_coordination_number": 4.44, "oxygen_bond_angstrom": 2.05, "share_of_its_oxygens_on_Si": 0.62, "share_of_its_oxygens_on_Hf": 0.56}}, "Si_O_Si_bridges": 40, "oxygens_on_one_Si": 16, "O_O_bonds": 0}, "structure_from_the_learned_potentials": {"cell_angstrom": [10.5, 10.5, 28.0], "elements": "O Si Si O O O Si O O O O Si O Si Si O Si Si O O O Si Si O O O O O O O O O Si O O O Si Si O O O Si O O O O Si O Si O Si O O O O Si O O Si Si O O Si Si O O Si O Si O O O Hf O O Hf O O Hf O O O Hf Hf Hf O O Hf O O Hf O O Hf O O O Hf O O O O O O Hf Hf O O O O O O O O O O O Hf Hf O O O O O O Hf Hf O O Hf O O Hf Hf Hf O O O O Hf O Hf Hf Hf O Sc Sc Sc O O O O Sc O", "tags": "1101111001111010111110111011011110010100000000110000011001111100100100001221221122211221221112221111111221112112122212211121221222112222211112211111111111", "positions_angstrom": [[1.481, 2.23, 9.259], [2.018, 8.55, 9.564], [0.545, 3.571, 9.01], [9.577, 1.945, 12.35], [10.348, 3.961, 10.429], [9.86, 7.341, 12.427], [4.826, 1.482, 11.475], [4.433, 6.752, 5.423], [5.133, 9.379, 5.919], [7.134, 9.184, 9.378], [4.806, 5.446, 9.621], [9.813, 7.846, 10.894], [7.946, 8.684, 15.626], [8.955, 9.348, 7.06], [0.176, 6.836, 16.331], [5.259, 4.156, 5.479], [2.678, 9.258, 14.981], [9.282, 9.519, 15.416], [1.546, 9.536, 13.84], [5.354, 0.084, 10.83], [8.31, 4.027, 12.344], [8.358, 6.497, 8.313], [4.704, 0.995, 14.265], [6.415, 5.713, 16.326], [3.741, 1.974, 10.383], [4.256, 7.725, 7.861], [9.08, 6.829, 9.805], [0.902, 8.155, 10.672], [6.817, 6.023, 8.237], [10.44, 8.273, 15.493], [1.53, 6.721, 17.224], [9.275, 3.191, 17.551], [6.214, 0.021, 9.485], [9.848, 2.943, 8.036], [9.446, 10.3, 8.274], [4.001, 1.229, 12.824], [4.066, 5.213, 5.857], [2.279, 1.203, 10.24], [5.896, 3.523, 7.889], [5.955, 1.586, 5.964], [10.474, 4.151, 5.746], [6.244, 3.152, 6.344], [1.408, 8.662, 8.097], [2.59, 8.597, 5.856], [10.284, 9.016, 6.134], [8.441, 7.936, 7.634], [6.739, 3.955, 11.927], [9.23, 9.392, 10.829], [6.064, 0.06, 6.578], [7.864, 3.404, 6.157], [1.165, 8.214, 6.564], [2.559, 4.74, 5.41], [1.379, 4.453, 7.913], [7.581, 0.978, 9.75], [2.981, 7.668, 14.842], [1.242, 4.994, 6.361], [0.971, 6.608, 6.392], [2.823, 7.094, 9.657], [9.829, 3.521, 11.953], [8.503, 10.127, 9.6], [1.527, 1.13, 11.636], [6.867, 4.359, 10.342], [9.262, 3.897, 6.821], [3.867, 6.323, 8.65], [0.43, 4.17, 12.932], [5.434, 0.229, 8.077], [4.122, 8.143, 6.262], [2.545, 10.094, 9.812], [6.134, 4.733, 8.951], [9.126, 5.378, 7.463], [7.634, 10.082, 6.42], [3.843, 5.244, 7.456], [3.973, 2.067, 17.309], [5.556, 7.6, 20.774], [5.554, 10.323, 20.58], [2.152, 4.995, 18.362], [9.055, 7.599, 20.772], [7.307, 5.113, 22.535], [4.981, 4.455, 15.03], [3.743, 3.645, 18.571], [9.058, 10.323, 20.581], [0.304, 2.673, 22.585], [9.055, 3.82, 22.162], [8.902, 4.907, 18.506], [7.31, 2.289, 17.307], [3.804, 5.114, 22.535], [9.053, 2.349, 20.772], [1.398, 4.088, 14.665], [3.804, 7.922, 22.587], [7.305, 2.672, 22.59], [9.201, 10.02, 18.593], [3.879, 0.881, 18.97], [0.501, 5.962, 14.977], [9.056, 9.07, 22.164], [0.306, 7.922, 22.587], [0.306, 10.364, 22.538], [4.322, 2.336, 15.137], [3.504, 7.514, 17.048], [3.197, 4.565, 14.195], [7.228, 6.279, 18.82], [7.449, 8.944, 18.421], [7.55, 0.99, 18.882], [3.653, 8.913, 18.636], [0.304, 5.114, 22.535], [2.056, 3.82, 22.162], [7.239, 7.413, 16.977], [3.778, 6.289, 18.886], [7.944, 2.283, 15.426], [7.305, 10.362, 22.537], [7.118, 3.786, 18.693], [2.162, 1.225, 17.106], [9.057, 5.073, 20.578], [5.582, 3.42, 16.825], [2.056, 10.322, 20.58], [5.556, 5.074, 20.579], [5.556, 2.349, 20.775], [9.571, 0.101, 16.622], [5.556, 3.82, 22.162], [7.305, 6.485, 21.062], [5.942, 4.574, 13.21], [3.967, 5.514, 16.602], [0.284, 5.441, 19.002], [2.056, 2.348, 20.772], [0.336, 8.932, 18.597], [3.805, 2.673, 22.588], [3.805, 1.233, 21.063], [5.467, 4.96, 18.245], [7.306, 7.922, 22.589], [2.054, 5.074, 20.579], [2.055, 9.07, 22.163], [1.443, 3.863, 16.793], [9.348, 10.36, 14.044], [0.304, 6.484, 21.061], [5.556, 9.07, 22.164], [0.304, 1.234, 21.062], [2.055, 7.6, 20.771], [3.805, 10.364, 22.538], [5.644, 0.844, 17.14], [0.254, 1.032, 18.886], [1.971, 10.148, 18.449], [9.261, 6.439, 17.03], [7.304, 1.234, 21.064], [3.805, 6.485, 21.061], [5.513, 9.86, 18.483], [6.23, 0.641, 14.016], [0.858, 7.54, 13.626], [0.588, 0.858, 13.257], [7.967, 1.445, 13.732], [2.279, 9.225, 16.569], [3.922, 10.258, 14.938], [0.794, 2.14, 14.829], [5.401, 8.263, 17.008], [0.329, 2.034, 16.877], [6.13, 2.419, 11.812]]}, "structure_after_r2SCAN": {"cell_angstrom": [10.5, 10.5, 28.0], "elements": "O Si Si O O O Si O O O O Si O Si Si O Si Si O O O Si Si O O O O O O O O O Si O O O Si Si O O O Si O O O O Si O Si O Si O O O O Si O O Si Si O O Si Si O O Si O Si O O O Hf O O Hf O O Hf O O O Hf Hf Hf O O Hf O O Hf O O Hf O O O Hf O O O O O O Hf Hf O O O O O O O O O O O Hf Hf O O O O O O Hf Hf O O Hf O O Hf Hf Hf O O O O Hf O Hf Hf Hf O Sc Sc Sc O O O O Sc O", "tags": "1101111001111010111110111011011110010100000000110000011001111100100100001221221122211221221112221111111221112112122212211121221222112222211112211111111111", "positions_angstrom": [[1.48, 2.229, 9.238], [2.013, 8.54, 9.563], [0.545, 3.571, 9.01], [9.574, 1.822, 12.197], [10.318, 3.963, 10.397], [9.815, 7.253, 12.382], [4.825, 1.432, 11.393], [4.433, 6.752, 5.423], [5.133, 9.379, 5.919], [7.141, 9.147, 9.36], [4.812, 5.454, 9.623], [9.801, 7.818, 10.88], [7.957, 8.408, 15.413], [8.955, 9.348, 7.06], [0.202, 6.655, 16.181], [5.259, 4.156, 5.479], [2.712, 9.02, 14.774], [9.263, 9.294, 15.211], [1.553, 9.326, 13.67], [5.336, 0.011, 10.792], [8.311, 3.919, 12.313], [8.358, 6.497, 8.313], [4.709, 0.786, 14.111], [6.381, 5.455, 16.159], [3.772, 1.95, 10.286], [4.256, 7.725, 7.861], [9.085, 6.815, 9.786], [0.894, 8.136, 10.672], [6.817, 6.023, 8.237], [10.464, 8.087, 15.334], [1.561, 6.502, 17.064], [9.3, 2.924, 17.361], [6.217, -0.025, 9.469], [9.848, 2.943, 8.036], [9.446, 10.3, 8.274], [3.986, 1.161, 12.718], [4.066, 5.213, 5.857], [2.302, 1.19, 10.181], [5.896, 3.523, 7.889], [5.955, 1.586, 5.964], [10.474, 4.151, 5.746], [6.244, 3.152, 6.344], [1.408, 8.662, 8.097], [2.59, 8.597, 5.856], [10.284, 9.016, 6.134], [8.441, 7.936, 7.634], [6.752, 3.879, 11.873], [9.232, 9.372, 10.823], [6.064, 0.06, 6.578], [7.864, 3.404, 6.157], [1.165, 8.214, 6.564], [2.559, 4.74, 5.41], [1.379, 4.453, 7.913], [7.571, 0.94, 9.751], [2.994, 7.425, 14.629], [1.242, 4.994, 6.361], [0.971, 6.608, 6.392], [2.812, 7.079, 9.647], [9.815, 3.416, 11.885], [8.502, 10.1, 9.592], [1.575, 1.113, 11.584], [6.888, 4.33, 10.312], [9.262, 3.897, 6.821], [3.867, 6.323, 8.65], [0.428, 4.044, 12.847], [5.434, 0.229, 8.077], [4.122, 8.143, 6.262], [2.564, 10.073, 9.786], [6.134, 4.733, 8.951], [9.126, 5.378, 7.463], [7.634, 10.082, 6.42], [3.843, 5.244, 7.456], [3.981, 1.798, 17.159], [5.579, 7.257, 20.572], [5.578, 9.98, 20.379], [2.187, 4.743, 18.172], [9.078, 7.257, 20.571], [7.33, 4.771, 22.334], [4.977, 4.212, 14.91], [3.748, 3.367, 18.411], [9.081, 9.98, 20.379], [0.328, 2.33, 22.384], [9.079, 3.478, 21.96], [8.936, 4.642, 18.302], [7.328, 2.023, 17.119], [3.828, 4.771, 22.334], [9.077, 2.006, 20.571], [1.416, 3.873, 14.549], [3.828, 7.579, 22.386], [7.328, 2.329, 22.389], [9.203, 9.732, 18.386], [3.906, 0.567, 18.775], [0.551, 5.773, 14.841], [9.08, 8.727, 21.962], [0.329, 7.579, 22.385], [0.33, 10.022, 22.336], [4.311, 2.081, 15.032], [3.542, 7.252, 16.84], [3.205, 4.293, 14.038], [7.248, 5.992, 18.617], [7.466, 8.644, 18.212], [7.566, 0.692, 18.686], [3.665, 8.611, 18.442], [0.328, 4.772, 22.334], [2.079, 3.477, 21.96], [7.248, 7.142, 16.768], [3.826, 6.012, 18.698], [7.906, 2.125, 15.216], [7.328, 10.02, 22.336], [7.162, 3.504, 18.51], [2.177, 0.954, 16.933], [9.08, 4.731, 20.376], [5.598, 3.15, 16.683], [2.08, 9.98, 20.379], [5.579, 4.731, 20.378], [5.579, 2.006, 20.573], [9.496, -0.114, 16.425], [5.579, 3.478, 21.961], [7.328, 6.142, 20.86], [5.929, 4.489, 13.123], [3.929, 5.226, 16.444], [0.307, 5.197, 18.802], [2.079, 2.005, 20.571], [0.334, 8.644, 18.319], [3.829, 2.33, 22.387], [3.828, 0.891, 20.862], [5.497, 4.677, 18.092], [7.329, 7.579, 22.388], [2.078, 4.731, 20.377], [2.079, 8.727, 21.961], [1.455, 3.602, 16.643], [9.318, 10.164, 13.858], [0.328, 6.141, 20.86], [5.58, 8.727, 21.962], [0.327, 0.891, 20.861], [2.078, 7.257, 20.569], [3.829, 10.021, 22.337], [5.662, 0.572, 16.948], [0.27, 0.722, 18.691], [1.983, 9.848, 18.245], [9.282, 6.203, 16.839], [7.328, 0.891, 20.862], [3.828, 6.142, 20.86], [5.526, 9.574, 18.272], [6.229, 0.451, 13.82], [0.904, 7.319, 13.477], [0.561, 0.662, 13.111], [7.953, 1.273, 13.532], [2.339, 8.983, 16.362], [3.965, 9.992, 14.701], [0.78, 1.921, 14.673], [5.421, 8.02, 16.783], [0.344, 1.768, 16.704], [6.144, 2.344, 11.73]]}, "run_times": ["melt and quench of 2 cells with the learned potential PET-MAD, 64 runs (154 atoms): 1,883 to 4,346 s each on 4 vCPUs (AMD EPYC, Intel Xeon).", "r²SCAN relaxation, 128 runs (154 atoms): 101 to 874 s each on 16 vCPUs (AMD EPYC, Intel Xeon).", "HSE06 single point, 4 runs (154 atoms): 328 to 434 s each on 16 vCPUs (AMD EPYC)."]}